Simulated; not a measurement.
{"formula": "Zr3Pd2In3", "space_group": "P-62m", "property": "relaxed structure and formation energy", "method": {"name": "r²SCAN", "program": "dft", "known_error": "On alloys and other crystals with few anions or none in our tests, it missed measured formation enthalpies by 0.05 eV per atom and volumes by 1.5% on average. Its competing phases and elements may have used one too. Put on one zero, their energies agreed within 0.13 meV per atom in nine of ten, but about one magnetic run in fifty ended in another state."}, "notes": ["A learned potential took the relaxation's first steps, and DFT finished it. No distortion of lower symmetry was looked for, except any that an order of spins or orbitals brings, so the crystal may be unstable against one.", "The hull is built from a list of measured and predicted phases of these elements, in the same method. Most of those were relaxed by a learned potential and then loosely by DFT, which in a few left the potential's cell as it was.", "In our tests the cohesive energies of 22 transition metals missed by 0.4 eV per atom on average, and a compound carries its elements' errors in proportion.", "The states at the Fermi level are averaged over about 0.1 eV.", "The formation energy is relative to ω-Zr (lower in r²SCAN than its usual form), fcc Pd (ferromagnetic in r²SCAN, unlike the real metal; the moments lower that metal by about 10 meV per Pd atom) and tetragonal In.", "Our list of phases has no other structure of this formula, so none was compared.", "This is the lowest state found from eight collinear starts."], "caution": "Some of these results are doubtful; see the notes after them.", "values": {"formation_energy_eV_per_atom": -0.589, "energy_above_hull_meV_per_atom": 32, "cohesive_energy_eV_per_atom": 4.65, "band_gap_eV": 0.0, "states_at_fermi_level_per_eV_per_atom": 0.7, "unenhanced_sommerfeld_coefficient_mJ_per_K2_per_mol_of_atoms": 1.65, "density_g_per_cm3": 8.43, "volume_Å3_per_atom": 20.47, "magnetic_order": "none", "kind_of_order_is_decided_in_this_method": false, "dimensions_of_bonding": 3, "is_polar": false, "nearest_neighbours_Å": {"Zr–Pd": 2.82, "Pd–In": 2.93}, "neighbours": {"Zr": "4 Pd at 2.82 Å, 6 In (2 at 3.13 and 4 at 3.17 Å) and 2 Zr at 3.38 Å", "Pd": "6 Zr at 2.82 Å and 3 In at 2.93 Å", "In": "2 Pd at 2.93 Å, 4 In (2 at 3.05 and 2 at 3.38 Å) and 6 Zr (2 at 3.13 and 4 at 3.17 Å)"}, "shortest_distances_of_other_pairs_Å": {"Pd–Pd": 3.38}, "lowest_mixture_of_other_formulas": [{"formula": "ZrPdIn", "space_group": "P-62c", "share_of_atoms": 0.75, "formation_energy_eV_per_atom": -0.683, "structure_is_from": "our own calculations"}, {"formula": "ZrIn", "space_group": "P4/mmm", "share_of_atoms": 0.25, "formation_energy_eV_per_atom": -0.434, "structure_is_from": "the Materials Project"}], "energy_above_that_mixture_meV_per_atom": 32}, "structure": {"cell": {"a": 7.479, "c": 3.38}, "sites": [["Zr", "3f", 0.4132, 0, 0], ["Pd", "2d", "1/3", "2/3", 0.5], ["In", "3g", 0.7649, 0, 0.5]], "relaxed_in": "r²SCAN", "before_relaxation": {"source": "a calculated one from the Alexandria database", "space_group": "P-62m", "cell": {"a": 7.574, "c": 3.349}, "sites": [["Zr", "3f", 0.4104, 0, 0], ["Pd", "2d", "1/3", "2/3", 0.5], ["In", "3g", 0.7644, 0, 0.5]]}}, "notes_on_the_results": {"notes": ["The relaxed crystal is itself among the listed phases, one from Alexandria.", "The magnetic order is undecided, since the lowest states are too close to rank with confidence. One of them has a net moment of 0.3 μB per formula unit, and the values are for another."]}, "run_times": {"relaxation_and_ground_state": ["The learned potential PET-MAD, first guess at the structure, which DFT may not use (8 atoms): 10 s on 4 vCPUs (AMD EPYC).", "r²SCAN single point, 11 runs: from 10 s (8 atoms, 396 k-points, light settings) to 2.3 min (16 atoms, 150 k-points, spin-polarised, light settings) on 4 vCPUs (AMD EPYC), summing to 5.1 min.", "r²SCAN single point, 3 runs (16 atoms, spin-polarised, light settings): from 52 s to 86 s (both of those: 216 k-points) on 16 vCPUs (AMD EPYC), summing to 3.3 min.", "r²SCAN relaxation (8 atoms, 275 k-points, 5 steps): 25 s on 4 vCPUs (AMD EPYC).", "r²SCAN single point with band energies (8 atoms, 324 k-points, bands at 140 k-points): 30 s on 4 vCPUs (AMD EPYC).", "Together these used 78 vCPU-minutes."]}}